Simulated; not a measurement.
{"formula": "FeCo2Ge2", "space_group": "Pmma", "property": "surface energy and work function", "of": {"face": "(1 0 0)", "termination": "half a plane of CoGe2, with FeCo at 1.24 Å beneath it as cut"}, "method": {"name": "r²SCAN on a slab", "program": "dft", "known_error": "In our r²SCAN tests on four faces of Fe and Ni, work functions were 0.25 to 1.0 eV too low, and Fe's mean surface energy matched measurement; other magnets' are untested."}, "notes": ["The slab was started in the crystal's magnetic order, and no other was tried at the face.", "The surface stress is rough: in our test on one face of a metal, it went from 0.8 to 1.9 N/m with the mesh and the thickness.", "The moments are sizes, for each element's outermost atoms, however deep those lie. Each is within a sphere whose radius is about 0.4 of its atom's shortest bond, so a change in that bond at the face changes the value by that alone.", "The cut leaves half of one plane on each side, and a face that ends in a whole plane can have very different values.", "The cut breaks 19.6 Co–Ge (2.39 to 2.50 Å), 11.8 Fe–Ge (2.62 to 2.86 Å), 7.9 Co–Co (2.49 to 2.57 Å), 7.9 Fe–Co (2.52 Å) and 3.9 Fe–Fe (2.49 Å) bonds per nm², for the two new faces together.", "The slab is bare and stoichiometric. A learned potential (PET-OMat) chose its cut and starting positions, from which r²SCAN relaxed it. A reconstruction may have been missed, and no other thickness was tried.", "The remaining notes are on the crystal's structure and ground state.", "r²SCAN puts the magnetic metals Cr, Fe and Co too low in energy beside many of their compounds, so one that has been made can seem unstable, most of all where that element is among its competing phases.", "r²SCAN can give a metal moments that are too large, or that the real one lacks, and can choose the wrong order."], "caution": "The crystal's structure or ground state is in some doubt; see the notes after the results.", "values": {"surface_energy_J_per_m2": 1.85, "work_function_eV": 4.48, "tensile_surface_stress_averaged_over_directions_N_per_m": 0.5, "outer_atoms_move_out_from_slab_middle_A": {"Co": -0.26, "Ge": {"least": -0.16, "greatest": 0.04}}, "moment_within_spheres_of_topmost_atoms_μB": {"Co": 1.36, "Fe": 2.88}, "their_moment_within_spheres_in_the_crystal_μB": {"Co": 1.01, "Fe": 2.75}}, "structure": {"cell": {"a": 4.974, "b": 3.788, "c": 6.719}, "sites": [["Fe", "2a", 0, 0, 0], ["Co", "2d", 0, 0.5, 0.5], ["Co", "2f", 0.25, 0.5, 0.165], ["Ge", "2e", 0.25, 0, 0.3828], ["Ge", "2f", 0.25, 0.5, 0.8044]], "relaxed_in": "r²SCAN", "starting_structure": "a calculated one from the Alexandria database", "slab": {"atoms": 60, "thickness_A": 14.9, "surface_cell": {"a": 3.79, "b": 13.44, "gamma": 90.0}}}, "ground_state": {"method": "r²SCAN", "program": "dft", "energy_above_hull_meV_per_atom": 110, "magnetic_order": "ferromagnetic", "kind_of_order_is_decided_in_this_method": false}, "notes_on_the_results": {"notes": ["Another cut of this face gives 1.85 J/m², as the mean of its two sides.", "Another cut of this face gives 1.87 J/m², as the mean of its two sides.", "The remaining notes are on the crystal's structure and ground state.", "The magnetic order is undecided, since the lowest states are too close to rank with confidence."]}, "run_times": {"this_property": ["The learned potential PET-OMat, first guess at the structure, which DFT may not use (10 atoms): 8 s on 4 vCPUs (Intel Xeon).", "The learned potential PET-OMat, screening and relaxations of candidate slabs, 3 runs (at most 96 atoms): from 61 s (1 face) to 2.9 min (14 faces) on 16 vCPUs (AMD EPYC), summing to 4.9 min.", "r²SCAN relaxation in a fixed cell, 6 runs (spin-polarised, cell with vacuum): from 65 s (20 atoms, 80 k-points, 5 steps) to 10 min (60 atoms, 30 k-points, 8 steps) on 16 vCPUs (AMD EPYC), summing to 29 min.", "r²SCAN single point, 11 runs (spin-polarised): from 37 s (10 atoms, 1,650 k-points) to 14 min (60 atoms, 60 k-points, cell with vacuum) on 16 vCPUs (AMD EPYC), summing to 35 min.", "Together these used 18 vCPU-hours.", "These runs were for 6 cuts of its faces together."]}}